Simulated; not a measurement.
{"formula": "Ba3InTi2O9", "space_group": "P-3m1", "property": "relaxed structure and formation energy", "method": {"name": "r²SCAN", "program": "dft", "known_error": "On oxides and halides in our tests, it missed measured formation enthalpies by 0.07 eV per atom and volumes by 1% on average. Its competing phases and elements may have used any of our builds. Put on one zero, their energies agreed within 0.13 meV per atom in nine of ten, but about one magnetic run in fifty ended in another state."}, "notes": ["A learned potential took the relaxation's first steps, and DFT finished it. No distortion of lower symmetry was looked for, except any that an order of spins or orbitals brings, so the crystal may be unstable against one.", "The hull is built from a list of measured and predicted phases of these elements, in the same method. Most of those were relaxed by a learned potential and then loosely by DFT, which in a few left the potential's cell as it was.", "In our tests the cohesive energies of 22 transition metals missed by 0.4 eV per atom on average, and a compound carries its elements' errors in proportion.", "The states at the Fermi level are averaged over about 0.1 eV.", "A label such as Ba1 counts that element's sites, in the structure's order.", "Our list of phases has no other structure of this formula, so none was compared.", "r²SCAN can give a metal moments that are too large, or that the real one lacks, and can choose the wrong order."], "caution": "Some of these results are doubtful; see the notes after them.", "values": {"formation_energy_eV_per_atom": -2.96, "energy_above_hull_meV_per_atom": 28, "cohesive_energy_eV_per_atom": 5.86, "band_gap_eV": 0.0, "states_at_fermi_level_per_eV_per_atom": 0.36, "unenhanced_sommerfeld_coefficient_mJ_per_K2_per_mol_of_atoms": 0.85, "density_g_per_cm3": 6.23, "volume_Å3_per_atom": 13.63, "magnetic_order": "ferromagnetic", "kind_of_order_is_decided_in_this_method": false, "net_moment_μB_per_formula_unit": 1.0, "dimensions_of_bonding": 3, "is_polar": false, "nearest_neighbours_Å": {"Ti–O": 1.9, "In–O": 2.15, "Ba–O": 2.86}, "neighbours": {"Ba1": "12 O (6 at 2.87 and 6 at 2.88 Å) [BaO₁₂ cuboctahedron]", "Ba2": "12 O (3 at 2.86, 6 at 2.89 and 3 at 2.95 Å) [BaO₁₂ cuboctahedron]", "In": "6 O at 2.15 Å [InO₆ octahedron]", "Ti": "6 O (3 at 1.90 and 3 at 2.08 Å) [TiO₆ octahedron]", "O1": "2 Ti at 2.08 Å (180° apart) and 4 Ba (2 at 2.86 and 2 at 2.88 Å)", "O2": "1 Ti at 1.90 Å, 1 In at 2.15 Å (Ti–O–In 177°) and 4 Ba (1 at 2.87, 2 at 2.89 and 1 at 2.95 Å)"}, "shortest_distances_of_other_pairs_Å": {"Ba–Ti": 3.5, "Ba–In": 3.55}, "lowest_mixture_of_other_formulas": [{"formula": "BaTiO3", "space_group": "R3m", "share_of_atoms": 0.5, "formation_energy_eV_per_atom": -3.408, "structure_is_from": "the Materials Project"}, {"formula": "Ba2TiO4", "space_group": "P2_1/c", "share_of_atoms": 0.233, "formation_energy_eV_per_atom": -3.286, "structure_is_from": "the Materials Project"}, {"formula": "In2O3", "space_group": "Ia-3", "share_of_atoms": 0.167, "formation_energy_eV_per_atom": -1.851, "structure_is_from": "the Materials Project"}, {"formula": "BaO2", "space_group": "I4/mmm", "share_of_atoms": 0.1, "formation_energy_eV_per_atom": -2.087, "structure_is_from": "the Materials Project"}], "energy_above_that_mixture_meV_per_atom": 28}, "structure": {"cell": {"a": 5.768, "c": 7.094}, "sites": [["Ba", "1a", 0, 0, 0], ["Ba", "2d", "1/3", "2/3", 0.328], ["In", "1b", 0, 0, 0.5], ["Ti", "2d", "1/3", "2/3", 0.8251], ["O", "3e", 0.5, 0, 0], ["O", "6i", 0.1742, 0.8258, 0.6789]], "relaxed_in": "r²SCAN", "before_relaxation": {"source": "a calculated one from the Alexandria database", "space_group": "P-3m1", "cell": {"a": 5.833, "c": 7.166}, "sites": [["Ba", "1a", 0, 0, 0], ["Ba", "2d", "1/3", "2/3", 0.3272], ["In", "1b", 0, 0, 0.5], ["Ti", "2d", "1/3", "2/3", 0.8276], ["O", "3e", 0.5, 0, 0], ["O", "6i", 0.1745, 0.8255, 0.6794]]}}, "notes_on_the_results": {"notes": ["Through its 12 O, Ba1 shares faces with 6 Ba, 2 In and 6 Ti, and corners with 12 Ba. Through its 12 O, Ba2 shares faces with 6 Ba, 3 In and 5 Ti, and corners with 12 Ba. Through its 6 O, In shares faces with 8 Ba, and corners with 6 Ti. Through its 6 O, Ti shares faces with 8 Ba, and corners with 3 In and 3 Ti (Ti–O–Ti 180°).", "The formation energy is relative to bcc Ba, tetragonal In, ω-Ti (lower in r²SCAN than its usual form) and O₂ molecules.", "The magnetic order is undecided, since the lowest states are too close to rank with confidence.", "Its Fermi level lies about 0.3 eV below a gap of about 3.1 eV, with 1 hole between them for every 15 atoms. The crystal's carriers and moments are those of holes in its anions' p bands. A functional without exact exchange spreads such holes too far, and so can a hybrid on the same symmetric structure. A real crystal would probably trap them, on single anions or in bonds between two, and not be a magnetic metal."]}, "run_times": {"relaxation_and_ground_state": ["The learned potential PET-MAD, first guess at the structure, which DFT may not use (15 atoms): 13 s on 4 vCPUs (AMD EPYC).", "r²SCAN single point, 4 runs (15 atoms): from 10 s (144 k-points, light settings) to 19 s (144 k-points, spin-polarised, light settings) on 4 vCPUs (AMD EPYC), summing to 60 s.", "r²SCAN single point, 9 runs (spin-polarised): from 9 s to 38 s (both of those: 30 atoms, 72 k-points, light settings) on 16 vCPUs (AMD EPYC), summing to 2.9 min.", "r²SCAN relaxation (15 atoms, 243 k-points, spin-polarised, 6 steps): 21 s on 16 vCPUs (AMD EPYC).", "r²SCAN single point with band energies, 2 runs (15 atoms, 486 k-points, spin-polarised): 18 s (bands at 6 k-points) and 26 s (bands at 131 k-points) on 16 vCPUs (AMD EPYC).", "Together these used 69 vCPU-minutes."]}}